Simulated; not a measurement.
{"formula": "Y5CoBi2", "space_group": "Pnma", "property": "a calculation that gave no result", "of": {"calculation": "a calculation of field gradients", "settings": {"element": "Bi", "spin_orbit": false}}, "method": {"name": "a calculation of field gradients, for the crystal as relaxed in r²SCAN+rVV10", "program": "dft"}, "notes": ["The remaining notes are on the crystal's structure and ground state.", "r²SCAN+rVV10 can give a metal moments that are too large, or that the real one lacks, and can choose the wrong order."], "caution": "The crystal's structure or ground state is in some doubt; see the notes after the results.", "structure": {"cell": {"a": 12.218, "b": 9.028, "c": 7.922}, "sites": [["Y", "4c", 0.0024, 0.25, 0.0559], ["Y", "4c", 0.1905, 0.25, 0.6157], ["Y", "4c", 0.296, 0.25, 0.1547], ["Y", "8d", 0.0649, 0.5402, 0.3231], ["Co", "4c", 0.0094, 0.25, 0.4287], ["Bi", "8d", 0.1722, 0.0093, 0.9272]], "relaxed_in": "r²SCAN+rVV10", "starting_structure": "a calculated one from the Materials Cloud three-dimensional crystals database, as copied in the data set Massive Atomic Diversity"}, "ground_state": {"method": "r²SCAN+rVV10", "program": "dft", "energy_above_hull_meV_per_atom": 0, "magnetic_order": "ferrimagnetic", "kind_of_order_is_decided_in_this_method": false}, "notes_on_the_results": {"notes": ["The electrons settled in another state when they were calculated again.", "The remaining notes are on the crystal's structure and ground state.", "The magnetic order is undecided, since the lowest states are too close to rank with confidence."]}, "run_times": {"this_calculation": ["r²SCAN+rVV10 single point with electric field gradients, 4 runs (32 atoms, spin-polarised, 800 eV cutoff): from 30 min (72 k-points) to 70 min (120 k-points) on 16 vCPUs (AMD EPYC), summing to 3.3 h.", "r²SCAN+rVV10 single point with electric field gradients (32 atoms, 72 k-points, spin-polarised, 800 eV cutoff): 56 min on 32 vCPUs (Intel Xeon).", "r²SCAN+rVV10 single point with electric field gradients, with its SCF unconverged, 2 runs (32 atoms, spin-polarised, 800 eV cutoff): 43 min (72 k-points) and 61 min (120 k-points) on 16 vCPUs.", "Together these used 110 vCPU-hours."]}}